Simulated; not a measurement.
{"formula": "CuSe", "space_group": "P6_3/mmc", "property": "the gap and the moments in HISS, a hybrid with two range separations", "method": {"name": "a middle-range hybrid, starting from the crystal as relaxed in r²SCAN", "program": "dft", "run_in": "HISS", "in_general": "HISS has exact exchange only at middle range (Lucero et al., 2012). Spin–orbit coupling and zero-point motion are left out. Allowing for those, in our tests it usually beat HSE06 in main-group semiconductors above 1.5 eV (tetrahedral ones mostly within 0.3), copper and silver halides, and wide-gap ionic crystals, though there it stays too narrow. Narrower gaps were too wide, and transition-metal oxides' by up to 3 eV. The DFT code gives the levels and the moments, and our own scripts find the band edges among them.", "caveats": ["The authors of HISS fitted its three parameters partly to the band gaps of a small set of solids, and this crystal may have been among them."]}, "notes": ["The DFT code calculated the crystal as relaxed in r²SCAN, with no atom moved, in HISS, which has exact exchange only at middle range, on PBE: at most 36%, where two electrons are 0.8 Å apart, and none where they meet or are far apart.", "The ground state has no moments and none were allowed here, so a gap that needs them would be missed."], "values": {"band_gap_by_HISS_in_eV": 0, "excess_of_the_least_direct_gap_over_the_band_gap_by_HISS_in_eV": null}, "structure": {"cell": {"a": 3.985, "c": 17.352}, "sites": [["Cu", "2c", "1/3", "2/3", 0.25], ["Cu", "4f", "1/3", "2/3", 0.6078], ["Se", "2d", "1/3", "2/3", 0.75], ["Se", "4e", 0, 0, 0.0693]], "relaxed_in": "r²SCAN", "starting_structure": "a calculated one from the Materials Project"}, "notes_on_the_results": {"notes": ["Band gap (HISS): none.", "Band gap (r²SCAN): none, so it is a metal. Its electrons could fill whole bands, but these overlap the next by at least 1.55 eV. The density of states at the Fermi level, averaged over about 0.1 eV, is 0.29 per eV per atom."]}, "run_times": {"this_calculation": ["HISS single point with band energies (12 atoms, 98 k-points, bands at 9 k-points): 4.5 min on 16 vCPUs (AMD EPYC).", "HISS single point (12 atoms, 98 k-points): 35 s on 16 vCPUs (AMD EPYC).", "Together these used 82 vCPU-minutes."]}}